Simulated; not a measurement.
{"formula": "Pb2SmAl3O8", "space_group": "Pn-3m", "property": "point defect", "of": {"defect": "Al vacancy"}, "method": {"name": "r²SCAN supercell at one k-point, searched from several starting structures in PBEsol, corrected for its size, and set against HSE06's band edges", "program": "VASP 6.6.1, with our DFT code for the band edges and the permittivity, and pydefect 0.10.1 for the correction"}, "notes": ["Only the nearest neighbours are listed, so longer bonds may be left out.", "The remaining notes are on the crystal's structure and ground state.", "Sm is calculated as trivalent, with its 4f electrons held in the core, so their moment and levels are left out. Its PAW file is pslibrary's, regenerated with an added f projector that was set by agreement with VASP.", "Sm's empty 4f level may really lie below the conduction band, and narrow the gap.", "The gap in r²SCAN is usually too narrow, unless a real 4f level lies inside it.", "With spin–orbit coupling a gap in r²SCAN is usually too narrow, so it needn't be nearer the real one than the gap without.", "The ground state's values with spin–orbit coupling are our DFT code's without it, plus the changes that VASP finds in r²SCAN, since our DFT code can't add it with our PAW files that hold 4f electrons in the core."], "caution": "Some of these results are doubtful; see the notes after them.", "values": {"stable_charges": null, "transition_levels": null, "formation_energy_with_fermi_level_at_valence_band_top_eV": null, "formation_energy_with_fermi_level_in_mid_gap_eV": null}, "structure": {"origin_choice": 2, "cell": {"a": 9.506}, "sites": [["Pb", "8e", 0.3832, 0.3832, 0.3832], ["Sm", "4b", 0, 0, 0], ["Al", "12f", 0.5, 0.25, 0.75], ["O", "8e", 0.1404, 0.1404, 0.1404], ["O", "24k", 0.0928, 0.0928, 0.7642]], "relaxed_in": "r²SCAN", "starting_structure": "a measured one from the Crystallography Open Database"}, "ground_state": {"method": "r²SCAN", "program": "our DFT code", "energy_above_hull_meV_per_atom": 18, "magnetic_order_without_4f_moments": "none"}, "notes_on_the_results": {"notes": ["The perfect crystal gains by a distortion that a defect or a carrier set off in another calculation, so it is probably unstable at 0 K, and these numbers are for the undistorted form.", "Charges from +3 to −3 were calculated, in a supercell of 56 atoms whose images lie 9.5 Å apart. There, at one mean-value k-point, away from Γ, VASP relaxed 44 defect structures with PBEsol, and then, with r²SCAN, the best at each charge that the defect held. A relaxation stops, often at its first step in the second functional, once it is predicted to gain under 4 meV more in the first or 8 meV in the second, and that gain is counted. One that runs out of steps may have up to 50 meV left. The size correction (after Kumagai and Oba) uses a static permittivity of 14.6.", "The band edges are HSE06's, by our DFT code, 4.1 eV apart. Aligned by the mean electrostatic potential, HSE06's valence-band top lies 0.47 eV below r²SCAN's, and its conduction-band bottom 0.24 eV above r²SCAN's, whose gap is 3.37 eV with the supercell's settings. These values leave out spin–orbit coupling, which narrows the ground state's gap by 0.46 eV. The 4f electrons of Sm are held in the core, so any band edge, level or trapping that they would bring is left out. Unless it is said below, a deep level stays put while those edges move, so its depth changes by that edge's shift.", "The defect's levels aren't settled, since at a charge of +3, +1, 0, −1 and −2 the whole cell rearranged. Started from the same rearrangement, the perfect supercell gains nothing that matters in PBEsol, so the rearrangement is the defect's own, and reaches too far for this cell.", "The study goes on without counting those runs of the defect, so none of the numbers below is settled. As the Fermi level rises through the gap, the defect's charge goes from 0 to −2, then −3. (0/−2) isn't settled: it comes out 1.13 eV above the valence-band top and 2.95 eV below the conduction-band bottom, but would move towards the trapped hole's level by as much as that one is too deep, divided by its change of charge. The crossing (0/−3) doesn't depend on that, and lies 1.40 eV above the valence-band top. (−2/−3) lies 1.96 eV above the valence-band top and 2.12 eV below the conduction-band bottom: its hole traps itself on a single O (one with 1 Al, 1 Pb and 1 Sm neighbours). That comes from the closed shell's own orbital, counted from the band edge, which avoids the self-interaction that spreads such a carrier. This level moves with that edge, so HSE06's shift is no part of its depth.", "At a charge of −3, its 4 nearest O (at first 1.74 Å away) move about 0.45 Å outwards. At a charge of 0, with one unpaired electron and 84% of the atoms' spin on two O, one O atom nearby moves 1.3 Å, and then has 1 O at 1.36 Å, while one other O atom moves 1.3 Å. At a charge of −2 the defect has the trapped hole. 76% of its orbital is on one O, with 12% on another O nearby. The first O's bond to Al, of 1.74 Å, lengthens by 0.02 Å, its bond to Sm, of 2.30 Å, lengthens by 0.07 Å, and its bond to Pb, of 2.40 Å, lengthens by 0.72 Å. The O moves 0.56 Å relative to those neighbours.", "Formation energy, not settled: 4.46 eV with the Fermi level in mid-gap (6.36 eV at the valence-band top and −1.65 eV at the conduction-band bottom), under the conditions of growth that favour the defect most, with a chemical potential, counted from the element at 0 K, of −6.62 eV for Al, in equilibrium with O₂ gas at 1000 K and 1 bar and solid Al₂O₃ from the Materials Project. Under the conditions that favour it least, it costs 2.09 eV more. Where the energy is below zero, the defect would form until it had moved the Fermi level. These energies put the crystal 18 meV per atom above its competing phases of other formulas, which is within the functional's error, so it is taken as level with them, which narrows the chemical potentials' range or fixes them.", "At a charge of −2 the defect can capture an electron from the conduction-band bottom, which frees 2.12 eV. Its luminescence isn't settled, since its levels aren't, so these numbers are only for information. The atoms then move, by 5.9 amu^½ Å in mass-weighted distance, and give 1.49 eV to phonons, so the emission peaks at 0.62 eV. Of that relaxation, 0.51 eV is the correction for the cell's size, mostly for the ions' polarisation beyond it. The motion and its forces are only those within the cell. By the forces that set off that motion, the phonons' mean energy is 50 meV, and so the Huang–Rhys factor is 30. That makes the band 0.64 eV wide at half its height in the cold, and 0.74 eV at 300 K. The two states' parabolas cross 0.07 eV up, which is the classical barrier to capture without light. Any error in HSE06's gap passes into these energies.", "At a charge of +3, +1, 0, −1 and −2 at least one starting structure didn't settle, or rearranged the whole cell, and is left out. At a charge of −1 or above, the vacancy's holes can bond the anions around it in many ways. So further starting structures brought those anions together, or moved one towards the empty site. The most promising new structures, if any, were also relaxed in r²SCAN, and count where it finds them clearly lower. A still lower one isn't ruled out. At a charge of +1, r²SCAN's own state would be stable. It is left out, since this method can't put a further hole's energy on the same footing as the trapped first one's, so the defect may well turn positive.", "These further numbers aren't settled. States at a charge of +3, +1, 0, −1 and −2 aren't counted, since the whole cell rearranged. If they are counted, then by r²SCAN's own states, at +3, +2, +1, 0, −1, −2 and −3, without the trapped one, (+3/0) lies 0.82 eV above the valence-band top, (0/−1) lies 1.29 eV above the valence-band top, (−1/−3) lies 1.88 eV above the valence-band top, the uncounted state at a charge of +1 misses being stable by 0.31 eV and the uncounted state at a charge of −2 misses being stable by 0.03 eV.", "The remaining notes are on the crystal's structure and ground state.", "The ground state's band edges weren't searched for again with spin–orbit coupling, so its gap with that may be too wide."], "on_the_method": {"known_error": "This sort of defect wasn't checked systematically, but donors' levels deeper than 0.1 eV were 0.4 eV from measured ones on average, and anion vacancies' 0.6 eV; formation energies were 0.5 eV off for Schottky and Frenkel pairs, nearly all in halides, and a like calculation of neutral oxygen vacancies was 0.8 eV off."}}, "run_times": {"this_property": ["Our DFT code, r²SCAN single point (56 atoms, 3×3×3 k-mesh): 30 s on 4 vCPUs (Intel Xeon).", "Our DFT code, HSE06 single point with band energies (56 atoms, 2×2×2 k-mesh, bands at 1 k-point): 3.1 min on 32 vCPUs (Intel Xeon).", "Our DFT code, r²SCAN single point with band energies (56 atoms, 3×3×3 k-mesh, bands at 4 k-points): 13 s on 16 vCPUs (Intel Xeon).", "Our DFT code, r²SCAN DFPT Γ-point phonons, permittivity and Born charges with their ground state (56 atoms, 3×3×3 k-mesh): 25 min on 16 vCPUs (AMD EPYC).", "pydefect, finite-size charge corrections, 64 runs: 1 to 5 s each on 4 vCPUs, summing to 2.5 min.", "Its runs, timed or not, include those on the perfect crystal, and any on an element, but not those behind its hull of competing phases."]}}